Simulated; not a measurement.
{"formula": "HfS2", "space_group": "P-3m1", "property": "a dopant's or impurity's charge states, levels and formation energy", "of": {"defect": "Ga on Hf's site"}, "series": ["Guests on Hf's site in HfS2 (P-3m1)", "Ga on Hf's site in different crystals"], "results": {"r²SCAN+rVV10": {"method": {"name": "r²SCAN+rVV10 supercell at one k-point, searched from several starting structures in PBEsol, corrected for its size, and set against HSE06's band edges, with the energies of the states that are stable or nearly so from a larger supercell of 108 atoms at four k-points", "program": "VASP 6.6.1 for the supercells and the alignment of the band edges, and our DFT code for the host's permittivities, gap in HSE06 and competing phases, with our own scripts for the search, the relaxations and the size correction", "known_error": "As it's run here, 23 levels of single acceptors were 0.20 eV from measured ones on average, or 48% of their mean depth, and mostly too deep. It gave no value for 1 more, which may be the harder ones. The tests of the method as it's run here weren't blind: the calculation, and our rules for which values count, were refined after results on those cases had been seen, though nothing was fitted to them. With earlier builds and no larger supercell, a blind test missed our pass mark on 15 acceptors, whose depths were 0.20 eV from measured ones on average (75% of the mean depth), and mostly too large. Formation energies were checked only for 8 interstitial 3d metals in Si, and were 0.43 eV (16%) from measured ones on average, and mostly too low.", "formation_energies": "They are VASP's, all lowered by 0.10 eV, which is our DFT code's difference from it on single points at a charge of −1, each with its own elements. That is because VASP's PAW files here are lighter."}, "values": {"host_band_gap_in_HSE06_eV": 1.85, "stable_charges": [1, -1], "further_charges_may_be_stable": true, "transition_levels": [{"charges": "+1/-1", "above_valence_band_eV": 0.17, "below_conduction_band_eV": 1.69}], "formation_energy_with_fermi_level_at_valence_band_top_eV": {"+1": 1.7, "-1": 2.03}, "formation_energy_with_fermi_level_in_mid_gap_eV": 1.1, "growth_for_these_energies": {"favours_the_defect": "most", "chemical_potentials_from_elements_at_0_K_eV": {"Ga": -1.81, "Hf": -5.1}, "in_equilibrium_with": ["solid Ga₂S₃ from the Materials Project", "solid HfS₃ from the Materials Project"]}}, "bader_charges": {"method": "Bader's partition of r²SCAN+rVV10's density in our DFT code, on VASP's structures and spins, in units of e. They are usually much smaller than formal charges.", "by_the_cell's_charge": {"+1": {"guest": 1.34, "atom_that_it_replaces": 2.25, "nearest_neighbours": [{"element": "S", "count": 4, "mean_charge": -0.88, "in_the_perfect_crystal": -1.12}]}, "−1": {"guest": 1.4, "atom_that_it_replaces": 2.25, "nearest_neighbours": [{"element": "S", "count": 6, "mean_charge": -1.08, "in_the_perfect_crystal": -1.12}]}}}, "second_code": {"method": "Our DFT code repeated the stable states in r²SCAN+rVV10 as single points on VASP's structures and spins, with its own PAW files and its own energies of the elements. It then searched each for a lower electronic state, with the spin free and the atoms held. The structures, the band edges, any change in a larger supercell and any hydrogen-like estimate are taken from the first calculation, so those aren't checked.", "levels_above_valence_band": {"(+1/−1)": {"VASP_eV": 0.17, "dft_eV": 0.15, "difference_as_percent_of_the_gap": -0.7}}, "formation_energy_from_the_elements_in_mid_gap": {"VASP_eV": 4.5, "dft_eV": 4.4, "difference_as_percent": -2.2}, "search_by_charge": {"+1": "It found no state more than 0.05 eV lower.", "−1": "It found no state more than 0.05 eV lower."}}}, "HSE06": {"method": {"name": "HSE06 supercell at one k-point, with the atoms relaxed from where r²SCAN+rVV10 left them after a search in PBEsol, and corrected for its size, with r²SCAN+rVV10's changes of energy in a larger supercell of 108 atoms at four k-points", "program": "Our DFT code, after the semilocal runs in VASP 6.6.1, with our own scripts for the search, the relaxations and the size correction", "known_error": "As it's run here, 22 levels of single acceptors were 0.12 eV from measured ones on average, or 29% of their mean depth. It gave no value for 2 more, which may be the harder ones. The tests of the method as it's run here weren't blind: the calculation, and our rules for which values count, were refined after results on those cases had been seen, though nothing was fitted to them."}, "values": {"host_band_gap_eV": 1.86, "stable_charges": [1, -1], "transition_levels": [{"charges": "+1/-1", "above_valence_band_eV": 0.26, "below_conduction_band_eV": 1.61}]}}, "DD-RSH-CAM": {"method": {"name": "DD-RSH-CAM supercell at one k-point, with the atoms relaxed from where r²SCAN+rVV10 left them after a search in PBEsol, and corrected for its size, with r²SCAN+rVV10's changes of energy in a larger supercell of 108 atoms at four k-points", "program": "Our DFT code, after the semilocal runs in VASP 6.6.1, with our own scripts for the search, the relaxations and the size correction", "known_error": "As it's run here, 20 levels of single acceptors were 0.53 eV from measured ones on average, or 122% of their mean depth, and mostly too deep. We count that as a miss. It gave no value for 4 more, which may be the harder ones. The tests of the method as it's run here weren't blind: the calculation, and our rules for which values count, were refined after results on those cases had been seen, though nothing was fitted to them."}, "values": {"host_band_gap_eV": 2.07, "stable_charges": [1, -1], "transition_levels": [{"charges": "+1/-1", "above_valence_band_eV": 0.35, "below_conduction_band_eV": 1.72}]}}}, "agreement": "The functionals r²SCAN+rVV10, HSE06 and DD-RSH-CAM agree that this defect can turn positive (a donor level) or negative (an acceptor level), and that it is stable at a charge of +1 and −1. A level counts here however deep it is, and needn't dope the crystal. Further charges may be stable in r²SCAN+rVV10. The one level that can be compared is (+1/−1): r²SCAN+rVV10, HSE06 and DD-RSH-CAM put it 9%, 14% and 17% of the way up their gaps, and differ by 8% of the gap. These results aren't independent: the hybrids start from r²SCAN+rVV10's structures and spins, or from each other's, and try no other charge, and r²SCAN+rVV10 takes HSE06's band edges.", "formation_energy_from_the_elements_in_mid_gap": {"about": "The guest comes from its element at 0 K, and any atom that it replaces returns to its own, so no compound limits their chemical potentials. The Fermi level is in the middle of HSE06's gap, and each method has its own lowest charge there. The elements have r²SCAN's structures and magnetic orders in each method, but for weak moments and moves worth under 0.05 eV, and any change that r²SCAN found in a larger supercell is added in each. Unless it's noted otherwise, the r²SCAN and rev-vdW-DF2 values are VASP's, shifted by our DFT code's difference from it on single points in r²SCAN. The HSE06 value comes from the same code and supercells as its levels, with no dispersion forces. The rev-vdW-DF2 value comes from single points in VASP on r²SCAN's structures and spins, at each charge within 0.5 eV of the lowest in r²SCAN. HSE06's and rev-vdW-DF2's formation energies haven't been checked against measurements. HSE06's value rests on elemental Hf, and a hybrid is poorly suited to a metal with partly filled d bands.", "r²SCAN+rVV10": {"program": "VASP, shifted towards our DFT code", "charge": -1, "energy_eV": 4.4}, "HSE06": {"program": "our DFT code", "charge": -1, "energy_eV": 4.42, "by_charge_with_fermi_level_at_valence_band_top_eV": {"+1": 4.84, "−1": 5.36}}, "rev-vdW-DF2": {"program": "VASP, shifted towards our DFT code", "charge": -1, "energy_eV": 4.07}, "agreement": {"on_the_sign": "they agree", "spread_eV": 0.35, "spread_as_percent_of_the_mean_size": 8}}, "explaining_quantities": {"about": "These are for the first supercell, and the charges that came out stable, except those whose energy is only an estimate. Each functional relaxes from the last one's structure, and stops once it's predicted to gain under 8 meV more (16 in r²SCAN, after its first step), so distances may be a few hundredths of an Å off its own minimum, or still the last one's. One k-point can split bonds that should be equal, by as much as 6% for a soft centre in a narrow gap, and so a splitting of that size doesn't show a real distortion. A guest's move off its site may be false too. Orbitals are Kohn–Sham ones at the supercell's one k-point, which misses the band edges, and count from that functional's own valence-band top with no correction for the cell's charge, so they aren't transition levels. The nearest atoms needn't all be bonded.", "host_band_edges_on_r²SCAN+rVV10's_structure_with_the_mean_potentials_aligned": {"r²SCAN+rVV10": {"valence_band_top_eV": 0.0, "conduction_band_bottom_eV": 1.35}, "HSE06": {"valence_band_top_eV": -0.3, "conduction_band_bottom_eV": 1.55}}, "host_static_permittivity_in_r²SCAN_principal_values": [5.4, 35.5, 35.5], "r²SCAN+rVV10": {"moments_and_shares": "within VASP's atomic spheres", "nearest_atoms_of_the_replaced_atom_Å": {"S": [2.54, 2.54, 2.54, 2.54, 2.54, 2.54]}, "by_charge": {"+1": {"nearest_atoms_Å": {"S": [2.26, 2.29, 2.29, 2.32, 3.15, 3.48]}, "guest_off_its_site_Å": 0.88, "largest_move_of_a_host_atom_Å": 1.43, "the_cell's_moment_μB": 0, "highest_filled_orbital": {"eV": -0.29, "percent_on_the_guest": 0}, "lowest_empty_orbital": {"eV": 1.19, "percent_on_the_guest": 4}}, "-1": {"nearest_atoms_Å": {"S": [2.48, 2.48, 2.49, 2.49, 2.5, 2.51]}, "guest_off_its_site_Å": 0.01, "largest_move_of_a_host_atom_Å": 0.06, "the_cell's_moment_μB": 0, "highest_filled_orbital": {"eV": -0.04, "percent_on_the_guest": 0}, "lowest_empty_orbital": {"eV": 1.49, "percent_on_the_guest": 0}}}}, "HSE06": {"moments_and_shares": "Hirshfeld's and Voronoi's, in our DFT code", "nearest_atoms_of_the_replaced_atom_Å": {"S": [2.54, 2.54, 2.54, 2.54, 2.54, 2.54]}, "by_charge": {"+1": {"nearest_atoms_Å": {"S": [2.26, 2.28, 2.28, 2.31, 3.16, 3.49]}, "guest_off_its_site_Å": 0.88, "largest_move_of_a_host_atom_Å": 1.44, "the_cell's_moment_μB": 0, "highest_filled_orbital": {"eV": -0.31, "percent_on_the_guest": 0}, "lowest_empty_orbital": {"eV": 1.78, "percent_on_the_guest": 3}}, "-1": {"nearest_atoms_Å": {"S": [2.47, 2.48, 2.48, 2.48, 2.5, 2.5]}, "guest_off_its_site_Å": 0.01, "largest_move_of_a_host_atom_Å": 0.06, "the_cell's_moment_μB": 0, "highest_filled_orbital": {"eV": -0.05, "percent_on_the_guest": 0}, "lowest_empty_orbital": {"eV": 2.02, "percent_on_the_guest": 0}}}}, "DD-RSH-CAM": {"moments_and_shares": "Hirshfeld's and Voronoi's, in our DFT code", "nearest_atoms_of_the_replaced_atom_Å": {"S": [2.54, 2.54, 2.54, 2.54, 2.54, 2.54]}, "by_charge": {"+1": {"nearest_atoms_Å": {"S": [2.27, 2.29, 2.29, 2.31, 3.16, 3.48]}, "guest_off_its_site_Å": 0.88, "largest_move_of_a_host_atom_Å": 1.44, "the_cell's_moment_μB": 0, "highest_filled_orbital": {"eV": -0.31, "percent_on_the_guest": 0}, "lowest_empty_orbital": {"eV": 1.99, "percent_on_the_guest": 3}}, "-1": {"nearest_atoms_Å": {"S": [2.48, 2.48, 2.49, 2.49, 2.5, 2.5]}, "guest_off_its_site_Å": 0.01, "largest_move_of_a_host_atom_Å": 0.06, "the_cell's_moment_μB": 0, "highest_filled_orbital": {"eV": -0.05, "percent_on_the_guest": 1}, "lowest_empty_orbital": {"eV": 2.23, "percent_on_the_guest": 0}}}}}, "structure": {"host": {"relaxed_in": "r²SCAN+rVV10", "relaxed_by": "our DFT code", "cell": {"a": 3.63, "c": 5.88}, "sites": [["Hf", "1a", 0, 0, 0], ["S", "2d", "1/3", "2/3", 0.2446]], "starting_structure": "a calculated one from the Materials Project"}, "defect_in_r²SCAN+rVV10": {"supercell_vectors_Å": [[10.891, 0.0, 0.0], [5.446, 9.432, 0.0], [0.0, 0.0, 11.76]], "the_16_nearest_atoms_from_the_guest_by_charge_Å": {"+1": [["S", 1.96, 0.94, -0.62], ["S", 0.12, -2.23, -0.51], ["S", -1.92, 0.94, -0.81], ["S", -0.44, 0.62, 2.19], ["S", -1.86, -0.9, 2.38], ["S", 2.11, -1.28, 2.45], ["Hf", -1.86, 2.9, 0.83], ["Hf", -1.67, -3.17, 0.96], ["Hf", 3.64, -0.21, 0.96], ["Hf", -3.71, -0.14, 0.69], ["Hf", 2.16, 3.13, 0.64], ["S", 0.07, 3.89, -0.46], ["Hf", 1.96, -3.22, 1.06], ["S", 0.05, 1.96, -3.58], ["S", -1.77, -1.19, -3.59], ["S", 1.86, -1.18, -3.58]], "-1": [["S", 0.0, 2.05, 1.4], ["S", 1.77, -1.03, 1.4], ["S", -1.77, 1.02, -1.42], ["S", 0.0, -2.05, -1.42], ["S", -1.79, -1.03, 1.41], ["S", 1.79, 1.03, -1.43], ["Hf", 3.59, 0.0, -0.02], ["Hf", -1.79, 3.11, -0.01], ["Hf", 1.8, 3.11, -0.03], ["Hf", 1.8, -3.11, -0.01], ["Hf", -3.59, 0.0, 0.0], ["Hf", -1.8, -3.11, 0.0], ["S", 3.63, 2.1, 1.41], ["S", 0.0, -4.2, 1.42], ["S", -3.64, 2.1, 1.42], ["S", -3.64, -2.1, -1.43]]}}}, "notes": {"on all the methods": ["Charges from +1 to −1 were calculated, in a supercell of 54 atoms whose images lie 10.9 Å apart. There, at one mean-value k-point, away from Γ, VASP relaxed 30 defect structures with PBEsol, and then, with r²SCAN+rVV10, the best at each charge that the defect held. A relaxation stops, often at its first step in the second functional, once it is predicted to gain under 4 meV more in the first or 8 meV in the second (16 after its first step), and that gain is counted. One that runs out of steps may have up to 50 meV left. The size correction (after Kumagai and Oba) uses a static permittivity of 5 to 36 by axis. Of the structures in PBEsol, 16 began from random distortions, at charges of +1 and −1, and eleven of these came to no usable end. Where PBEsol left other forms near the best there, the lowest few were relaxed in r²SCAN+rVV10 too. Last, one in PBEsol began from the best structure of a nearby charge. That stage found no clearly lower state that is counted.", "This Ga has no valence electron left to give once the defect's charge is −1, so at +1 the further holes are on the host's atoms.", "Only the nearest neighbours are listed, so longer bonds may be left out.", "Every value leaves out spin–orbit coupling, which in r²SCAN+rVV10 hardly changes the host's gap.", "The host was relaxed with its symmetry kept. On a coarser k-mesh that both codes took, VASP's gap with the supercell's PAW files differs from our DFT code's in HSE06 by −0.019 eV (−1.0%), and in DD-RSH-CAM by −0.070 eV (−3.4%). The conduction-band bottom is set by our DFT code's gap, so depths below it from VASP's cells would change by as much against VASP's own.", "DD-RSH-CAM's share of exact exchange comes from the electronic permittivity in r²SCAN, and wasn't made self-consistent. Fitted to the screening in the random-phase approximation on r²SCAN's bands, its inverse range is 1.31 Å⁻¹.", "The search can still miss a lower structure. In 91 settled defects of a random sample, twelve further random starting structures at each charge that they held lowered the least energy at some Fermi level by over 0.1 eV in 11, in r²SCAN's first supercell. The median of those falls was 0.4 eV (17% of the gap), and the largest 1.9 eV. Counting unstable charges too, 27 of 424 states fell by over 0.1 eV. This record's values include no such further random structures.", "To scale any error here, 0.1 eV is 5.4% of this crystal's gap in HSE06. The tests and other runs of ours that the methods' notes cite mostly used earlier builds of the programs."], "on r²SCAN+rVV10": ["Aligned by the mean electrostatic potential, HSE06's valence-band top lies 0.30 eV below r²SCAN+rVV10's, and its conduction-band bottom 0.20 eV above r²SCAN+rVV10's, whose gap is 1.35 eV with the supercell's settings. Unless it is said below, a deep level stays put while those edges move, so its depth changes by that edge's shift.", "With r²SCAN+rVV10, VASP also relaxed the states that are stable or nearly so in a larger supercell, of 108 atoms whose images lie 13.9 Å apart, and corrected them likewise. That changed their energies by +0.02 eV at +1, +0.06 eV at 0 with the hole trapped and −0.05 eV at −1. In that cell they and the perfect crystal were last relaxed with four k-points in place of one, which by itself changed their energies by up to 0.02 eV, except that a state with a trapped or a widely spread carrier kept one, and takes that change from a state without it. The results include those changes, while the structures are the first cell's. Any other charge takes the change of the nearest one that was repeated without a trapped carrier. Counting from the valence-band top, the first cell alone gave (+1/0) at 0.20 eV; (0/−1) at 0.21 eV.", "The level (+1/−1) takes more than one electron at once, but there the charge 0 lies 0.07 eV higher with its hole self-trapped (and its self-interaction taken out), so near that a negative U isn't shown.", "At a charge of −1, it has 6 S at 2.48 to 2.51 Å, where Hf had 6 S at 2.54 Å. At a charge of +1, it has 4 S at 2.26 to 2.32 Å, where Hf had 6 S at 2.54 Å (of which 2 S are now 3.15 to 3.48 Å away), and lies 0.9 Å off the site, and one S atom has moved 1.4 Å towards the defect's site, and two S have formed a bond of 2.09 Å.", "These further numbers aren't settled. The distortion that traps the hole costs 0.66 eV, so that its light would peak at 1.09 eV.", "With the Fermi level at the valence-band top, the formation energy is 1.93 eV at a charge of 0. By these runs that charge is never stable.", "The chemical potentials rest on energies at 0 K in r²SCAN+rVV10, by our DFT code, of the elements, the host and any competing phases, each relaxed within its symmetry and searched for lower magnetic states in small cells. Those phases were picked from lists of known and predicted crystals by earlier calculations and learned potentials' estimates, so one may have been missed. Unmeasured cells that seem to be only the host with a little of the guest weren't counted."], "on HSE06": ["Our DFT code then relaxed the perfect cell and three of the defect's structures in HSE06, on the same lattice but without dispersion forces. The perfect cell's atoms moved by up to 0.01 Å, which gained 0.01 eV, and the defect's structures were given the same moves beforehand. The valence-band top and the gap of 1.86 eV are HSE06's by our DFT code for the crystal's own cell, whose atoms were relaxed likewise, but on a k-mesh and with its symmetry kept. That widened the gap by 0.01 eV.", "At each structure's end our DFT code searched for a lower electronic state, with the net spin free. The atoms were held in that search, so it can miss a state that is lower only once they have moved. For the states that count it found none more than 0.03 eV lower.", "With r²SCAN+rVV10, VASP also relaxed the states that are stable or nearly so in a larger supercell, of 108 atoms whose images lie 13.9 Å apart, and corrected them likewise. That changed their energies by +0.02 eV at +1, +0.06 eV at 0 and −0.05 eV at −1. In that cell they and the perfect crystal were last relaxed with four k-points in place of one, which by itself changed their energies by up to 0.02 eV, except that a state with a trapped or a widely spread carrier kept one, and takes that change from a state without it. HSE06 wasn't run in that cell, and its energies at those charges are given the same changes. Any other charge takes the change of the nearest one that was repeated without a trapped carrier. Where its own hole is spread and not trapped, that state takes the change of the one without it.", "As the Fermi level rises through the gap, the defect's charge goes from +1 to −1. (+1/−1) lies 0.26 eV above the valence-band top and 1.61 eV below the conduction-band bottom. It takes more than one electron at once (negative U), and there the charge 0 lies 0.23 eV higher by a hydrogen-like estimate.", "Counting from the valence-band top, the study from r²SCAN+rVV10's energies, in HSE06's gap of 1.85 eV on r²SCAN's structure, has (+1/−1) at 0.17 eV.", "At a charge of −1, it has 6 S at 2.47 to 2.50 Å, where Hf had 6 S at 2.55 Å. At a charge of +1, it has 4 S at 2.26 to 2.31 Å, where Hf had 6 S at 2.55 Å (of which 2 S are now 3.16 to 3.49 Å away), and lies 0.9 Å off the site, and one S atom has moved 1.4 Å towards the defect's site, and two S have formed a bond of 2.09 Å.", "The defect's own relaxation in HSE06 gained 0.02 eV at +1, 0.02 eV at 0 and 0.02 eV at −1."], "on DD-RSH-CAM": ["Our DFT code then relaxed the perfect cell and three of the defect's structures in DD-RSH-CAM, on the same lattice but without dispersion forces. The perfect cell's atoms moved by up to 0.01 Å, which gained 0.02 eV, and the defect's structures were given the same moves beforehand. The valence-band top and the gap of 2.07 eV are DD-RSH-CAM's by our DFT code for the crystal's own cell, whose atoms were relaxed likewise, but on a k-mesh and with its symmetry kept. That hardly changed the gap. DD-RSH-CAM's share of exact exchange falls from 100% at short range to 13% at long range, which is the inverse of the crystal's electronic permittivity, and is half way between at 0.4 Å. Where a band edge is made of d levels whose shell isn't full, DD-RSH-CAM's gap can be far too wide: by 1 to 3 eV in the monoxides from MnO to NiO (Liu et al., 2020, J. Phys.: Condens. Matter 32, 015502). In our tests it is 0.7 eV too wide in TiO₂, whose shell is empty, and in LiCoO₂, whose cobalt has no moment, it is 6.5 eV where HSE06 gives 4.2.", "At each structure's end our DFT code searched for a lower electronic state, with the net spin free. The atoms were held in that search, so it can miss a state that is lower only once they have moved. For the states that count it found none more than 0.03 eV lower.", "With r²SCAN+rVV10, VASP also relaxed the states that are stable or nearly so in a larger supercell, of 108 atoms whose images lie 13.9 Å apart, and corrected them likewise. That changed their energies by +0.02 eV at +1, +0.06 eV at 0 and −0.05 eV at −1. In that cell they and the perfect crystal were last relaxed with four k-points in place of one, which by itself changed their energies by up to 0.02 eV, except that a state with a trapped or a widely spread carrier kept one, and takes that change from a state without it. DD-RSH-CAM wasn't run in that cell, and its energies at those charges are given the same changes. Any other charge takes the change of the nearest one that was repeated without a trapped carrier. Where its own hole is spread and not trapped, that state takes the change of the one without it.", "As the Fermi level rises through the gap, the defect's charge goes from +1 to −1. (+1/−1) lies 0.35 eV above the valence-band top and 1.72 eV below the conduction-band bottom. It takes more than one electron at once (negative U), and there the charge 0 lies 0.27 eV higher.", "Counting from the valence-band top, the study from r²SCAN+rVV10's energies, in HSE06's gap of 1.9 eV, has (+1/−1) at 0.17 eV. That puts (+1/−1) 1.69 eV below HSE06's conduction-band bottom.", "At a charge of −1, it has 6 S at 2.48 to 2.50 Å, where Hf had 6 S at 2.55 Å. At a charge of +1, it has 4 S at 2.27 to 2.31 Å, where Hf had 6 S at 2.55 Å (of which 2 S are now 3.16 to 3.48 Å away), and lies 0.9 Å off the site, and one S atom has moved 1.4 Å towards the defect's site, and two S have formed a bond of 2.08 Å.", "The defect's own relaxation in DD-RSH-CAM gained 0.02 eV at +1, 0.01 eV at 0 and 0.01 eV at −1."]}, "run_times": ["HSE06 single point, with a search for lower states, in our DFT code (54 atoms): 14 s on one H200.", "HSE06 relaxation, with a search for lower states, in our DFT code (54 atoms): 14 s on one H200.", "HSE06 band edges of the host in our DFT code (3 atoms): 7 s on 16 vCPUs (AMD EPYC).", "HSE06 relaxation of the host's own cell in our DFT code (3 atoms): 13 s on 8 vCPUs (Intel Xeon).", "HSE06 band edges of the host in our DFT code (3 atoms): 11 s on 8 vCPUs (AMD EPYC).", "HSE06 relaxation, with a search for lower states, in our DFT code, 3 runs (54 atoms): 312 to 1,021 s each on 8 vCPUs (AMD EPYC, Intel Xeon).", "DD-RSH-CAM single point, with a search for lower states, in our DFT code (54 atoms): 22 s on one H200.", "DD-RSH-CAM relaxation, with a search for lower states, in our DFT code (54 atoms): 13 s on one H200.", "DD-RSH-CAM band edges of the host in our DFT code (3 atoms): 7 s on 16 vCPUs (AMD EPYC).", "DD-RSH-CAM relaxation of the host's own cell in our DFT code (3 atoms): 11 s on 8 vCPUs (AMD EPYC).", "DD-RSH-CAM band edges of the host in our DFT code (3 atoms): 16 s on 8 vCPUs (Intel Xeon).", "DD-RSH-CAM relaxation, with a search for lower states, in our DFT code, 3 runs (54 atoms): 433 to 1,742 s each on 8 vCPUs (AMD EPYC, Intel Xeon).", "HSE06 single point of a reference in our DFT code, 2 runs (2 to 4 atoms): 21 to 23 s each on 8 vCPUs (AMD EPYC).", "r²SCAN+rVV10 single point, with a search for lower states, in our DFT code, 3 runs (54 atoms): 34 to 48 s each on 8 vCPUs (AMD EPYC).", "r²SCAN+rVV10 single point of a reference in our DFT code, 2 runs (2 to 4 atoms): 5 to 6 s each on 8 vCPUs (AMD EPYC)."]}